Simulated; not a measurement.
{"formula": "KYBeTe3", "space_group": "Cmcm", "property": "relaxed structure and formation energy", "method": {"name": "r²SCAN+rVV10", "program": "dft"}, "notes": ["A learned potential took the relaxation's first steps, and DFT finished it. No distortion of lower symmetry was looked for, except any that an order of spins or orbitals brings, so the crystal may be unstable against one.", "The values with spin–orbit coupling rest on a further run, with no atom moved. All the others leave it out.", "The hull is built from a list of measured and predicted phases of these elements, in the same method. Most of those were relaxed by a learned potential and then loosely by DFT, which in a few left the potential's cell as it was.", "In our tests the cohesive energies of 22 transition metals missed by 0.4 eV per atom on average, and a compound carries its elements' errors in proportion.", "A label such as Te1 counts that element's sites, in the structure's order.", "The formation energy is relative to bcc K, hcp Y (ferromagnetic in r²SCAN+rVV10, unlike the real metal; the moments lower that metal by about 40 meV per Y atom), hcp Be and trigonal Te.", "Our list of phases has no other structure of this formula, so none was compared.", "The gap in r²SCAN+rVV10 is typically 20 to 30% too narrow, by our tests.", "With spin–orbit coupling a gap in r²SCAN+rVV10 is usually too narrow, so it needn't be nearer the real one than the gap without."], "structure": {"cell": {"a": 4.264, "b": 15.336, "c": 11.543}, "sites": [["K", "4c", 0, 0.2556, 0.25], ["Y", "4a", 0, 0, 0], ["Be", "4c", 0, 0.5392, 0.25], ["Te", "4c", 0, 0.9381, 0.25], ["Te", "8f", 0, 0.3695, 0.5741]], "relaxed_in": "r²SCAN+rVV10", "before_relaxation": {"source": "a calculated one from the Open Quantum Materials Database", "space_group": "Cmcm", "cell": {"a": 4.272, "b": 15.887, "c": 11.644}, "sites": [["K", "4c", 0, 0.2541, 0.25], ["Y", "4a", 0, 0, 0], ["Be", "4c", 0, 0.5358, 0.25], ["Te", "4c", 0, 0.9387, 0.25], ["Te", "8f", 0, 0.374, 0.5765]]}}, "values": {"formation_energy_eV_per_atom": -1.209, "energy_above_hull_meV_per_atom": 55, "cohesive_energy_eV_per_atom": 3.99, "band_gap_eV": 1.58, "gap_is_direct": false, "least_direct_gap_eV": 1.74, "density_g_per_cm3": 4.57, "volume_Å3_per_atom": 31.45, "magnetic_order": "none", "formation_energy_with_spin_orbit_eV_per_atom": -1.2, "band_gap_with_spin_orbit_eV": 1.38, "least_direct_gap_with_spin_orbit_eV": 1.51, "dimensions_of_bonding": 3, "is_polar": false, "nearest_neighbours_Å": {"Be–Te": 2.47, "Y–Te": 3.04, "K–Te": 3.51}, "neighbours": {"K": "8 Te (4 at 3.51, 2 at 3.52 and 2 at 4.13 Å) and 2 Be at 3.94 Å [1 more Te at 4.87 Å]", "Y": "6 Te (2 at 3.04 and 4 at 3.05 Å) [YTe₆ octahedron, angles 86 to 94°]", "Be": "4 Te (2 at 2.47 and 2 at 2.64 Å) [BeTe₄ tetrahedron]", "Te1": "2 Be at 2.64 Å (108° apart), 2 Y at 3.04 Å and 2 K at 3.52 Å", "Te2": "1 Be at 2.47 Å, 2 Y at 3.05 Å and 3 K (2 at 3.51 and 1 at 4.13 Å)"}, "shortest_distances_of_other_pairs_Å": {"Y–Be": 3.64}, "lowest_mixture_of_other_formulas": [{"formula": "KYTe2", "space_group": "R-3m", "share_of_atoms": 0.667, "formation_energy_eV_per_atom": -1.666, "structure_is_from": "the Materials Project"}, {"formula": "BeTe", "space_group": "F-43m", "share_of_atoms": 0.333, "formation_energy_eV_per_atom": -0.461, "structure_is_from": "the Materials Project"}], "energy_above_that_mixture_meV_per_atom": 55}, "notes_on_the_results": {"notes": ["Through its 6 Te, Y shares edges with 2 Y and 4 Be, and corners with 2 Y (Y–Te–Y 144°). Through its 4 Te, Be shares edges with 4 Y, and corners with 2 Be (Be–Te–Be 108°). That count leaves out K.", "No moments survive from a start with parallel spins.", "The band gap is indirect, from Γ to the zone-boundary point k = (0, 1, 0). The least direct gap lies at the zone-boundary point k = (0, 1, 0). Here k is in the reciprocal axes of the conventional cell."], "on_the_method": {"known_error": "On compounds with a large volume per atom in our tests, it missed measured formation enthalpies by 0.06 eV per atom and volumes by 1.7% on average. Its competing phases and elements may have used any of our builds. Put on one zero, their energies agreed within 0.13 meV per atom in nine of ten, but about one magnetic run in fifty ended in another state."}}, "run_times": {"relaxation_and_ground_state": ["The learned potential PET-MAD, first guess at the structure, which DFT may not use (12 atoms): 12 s on 4 vCPUs (AMD EPYC).", "r²SCAN+rVV10 single point, 3 runs (12 atoms): from 19 s (20 k-points) to 38 s (120 k-points) on 4 vCPUs (Intel Xeon), summing to 89 s.", "r²SCAN+rVV10 relaxation (12 atoms, 24 k-points, 6 steps): 48 s on 4 vCPUs (Intel Xeon).", "r²SCAN+rVV10 single point with band energies (12 atoms, 24 k-points, bands at 56 k-points): 12 s on 16 vCPUs (Intel Xeon).", "r²SCAN+rVV10 single point with band energies (12 atoms, 24 k-points, bands at 8 k-points): 26 s on 4 vCPUs (Intel Xeon).", "r²SCAN+rVV10+SOC single point with band energies, 2 runs (12 atoms, 20 k-points): 22 s (with a search for the band edges over many further k-points) and 23 s (bands at 12 k-points) on 16 vCPUs (Intel Xeon).", "Together these used 27 vCPU-minutes."]}}